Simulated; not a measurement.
{"formula": "Hf5Ge3", "space_group": "P6_3/mcm", "property": "orbital make-up of the electronic states", "method": {"name": "r²SCAN, with Löwdin's projections of the states", "program": "our DFT code", "known_error": "In our tests on 61 crystals, our DFT code and VASP agreed within 0.05 eV on a centre and 1 point on a share nine times in ten, but another choice of orbitals often changes a share by 10 to 60% of itself, and typically moves a centre by 0.1 eV, or by 0.3 for an early metal's d and 0.7 for a metal's p."}, "notes": ["Our DFT code projects the states on free atoms' orbitals, made orthogonal by Löwdin's method, and our own script averages over energy, so counts and shares are approximate.", "A shell's centre is the mean energy of the middle 80% of its filled states, over all its element's atoms, and its marks are the means around their 10% and 90% points. Its count includes its share of the bonds, so a formally empty shell has one too.", "Energies are from the Fermi level, and states are counted down to −17 eV. A shell may have gaps between its marks, so its centre is a mean and needn't be a level. Weight in a distant band can pull a mark far out, and the centre too.", "Densities of states are of both spins, and are converged to about 5%, except beside narrow peaks and in dips. Those at the Fermi level are averaged over about 0.1 eV, so beside a steep edge they take in its tail.", "The rest of the states lies in shells that aren't named, such as most elements' outer s, or in no orbital, as between the atoms. Most metals' empty p shells aren't projected on, so their neighbours' counts and shares take in part of that weight.", "These states are calculated without spin–orbit coupling, which would split Hf 5d."], "structure": {"cell": {"a": 7.96, "c": 5.531}, "sites": [["Hf", "4d", "1/3", "2/3", 0], ["Hf", "6g", 0.2525, 0, 0.25], ["Ge", "6g", 0.6109, 0, 0.25]], "relaxed_in": "r²SCAN", "starting_structure": "a calculated one from the Materials Project"}, "values": {"filled_shells": {"Hf 5d": {"electrons_per_atom": 3.1, "centre_eV": -2.28, "lower_mark_eV": -6.6, "upper_mark_eV": -0.5}, "Ge 4s": {"electrons_per_atom": 1.3, "centre_eV": -9.44, "lower_mark_eV": -10.7, "upper_mark_eV": -6.3}, "Ge 4p": {"electrons_per_atom": 3.0, "centre_eV": -3.34, "lower_mark_eV": -5.6, "upper_mark_eV": -1.7}}, "states_at_the_fermi_level_per_eV_per_atom": 0.37, "mean_states_per_eV_per_atom_in_ranges_from_the_fermi_level": {"−1.5 to 0 eV": 0.58, "−0.3 to 0 eV": 0.43, "0 to 0.3 eV": 0.45, "0 to 1.5 eV": 0.58}, "shares_at_the_fermi_level_percent": {"Hf 5d": 86, "Ge 4p": 8, "Ge 4s": 1, "the rest": 6}, "states_at_the_fermi_level_per_eV_per_atom_of_its_element": {"Hf 5d": 0.51, "Ge 4s": 0.007, "Ge 4p": 0.074}}, "ground_state": {"method": "r²SCAN", "program": "our DFT code", "energy_above_hull_meV_per_atom": 8, "magnetic_order": "none"}, "notes_on_the_results": {"notes": ["Within 1.5 eV of the Fermi level the density of states, per eV and atom and averaged over about 0.1 eV, is highest (1.12) at +0.75 eV. It stays above half of that from +0.43 to +0.93 eV. Within 1.5 eV of the Fermi level it is lowest (0.35) at +1.25 eV."]}, "run_times": {"this_property": ["Our DFT code, r²SCAN single point with density of states (16 atoms, 175 k-points, 1,200-point k-mesh for the density of states): 24 s on 16 vCPUs (AMD EPYC)."]}}